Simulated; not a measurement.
{"formula": "MnWF6", "space_group": "R-3", "property": "lattice thermal conductivity", "of": {"temperature_K": 300}, "method": {"name": "harmonic phonons by finite displacements in r²SCAN+U", "program": "Our DFT code for the forces and phonopy 4.13 for the interpolation, with our own scripts for the force constants and sums", "known_error": "In our tests of r²SCAN, 11 of 136 crystals with a measured structure had an imaginary mode, and in 7 crystals whose lowest mode was at 20i to 73i cm⁻¹, VASP's lay within 9 cm⁻¹ of it."}, "notes": ["Wavevectors q are in the reciprocal axes of the conventional cell.", "The values leave out spin–orbit coupling.", "The remaining notes are on the crystal's structure and ground state.", "The gap in r²SCAN+U may be too narrow, but a U on Mo or W can also open a gap in a crystal that is really a metal.", "The magnetic orders were compared without spin–orbit coupling, which is strong on W, and can change which is lowest.", "r²SCAN+U can choose the wrong magnetic order, or give one to a crystal that really has none."], "caution": "Some of these results are doubtful; see the notes after them.", "structure": {"cell": {"a": 5.205, "c": 14.66}, "sites": [["Mn", "3a", 0, 0, 0], ["W", "3b", 0, 0, 0.5], ["F", "18f", 0.0149, 0.38, 0.248]], "relaxed_in": "r²SCAN+U (U = 1.7 eV on Mn and 3 eV on W)", "starting_structure": "a calculated one from the Alexandria database"}, "values": {"conductivity_W_per_m_K": null}, "ground_state": {"method": "r²SCAN+U", "program": "our DFT code", "energy_above_hull_meV_per_atom": 0, "magnetic_order": "ferrimagnetic"}, "notes_on_the_results": {"notes": ["No conductivity was calculated, since the Boltzmann equation needs every phonon to be real.", "There are imaginary modes at 1 of the 4 wavevectors that were calculated. The lowest calculated mode is 27i cm⁻¹ at q = (0, 0, 3/2). It has 81% of its kinetic energy on F and 19% on Mn, and moves the atoms mostly perpendicular to c. F moves furthest. So the crystal would distort at 0 K, unless zero-point motion prevents it. Heat can make such a structure stable, which harmonic phonons can't show."]}, "run_times": {"this_property": ["Our DFT code, r²SCAN+U single point (8 atoms, 6×6×6 k-mesh, spin-polarised): 21 s on 4 vCPUs (AMD EPYC).", "Our DFT code, r²SCAN+U single point, 42 runs (spin-polarised): from 13 s (8 atoms, 6×6×6 k-mesh) to 48 s (16 atoms, 108 k-points) on 16 vCPUs (AMD EPYC), summing to 22 min.", "Our DFT code, PBEsol+U single point, 5 runs (8 atoms, spin-polarised): from 5 s (50 k-points, light settings) to 13 s (7×7×7 k-mesh) on 4 vCPUs (AMD EPYC), summing to 41 s.", "Our DFT code, PBEsol+U search for the lowest filling of the orbitals, 2 runs (8 atoms, 25 k-points, spin-polarised, light settings): 4 to 10 s each on 4 vCPUs (AMD EPYC).", "Our DFT code, PBEsol+U relaxation (8 atoms, 98 k-points, spin-polarised, 7 steps): 14 s on 4 vCPUs (AMD EPYC).", "Our DFT code, PBEsol+U single point with band energies, 2 runs (8 atoms, 7×7×7 k-mesh, spin-polarised): 16 s (bands at 92 k-points) and 16 s (bands at 35 k-points) on 4 vCPUs.", "Our DFT code, PBEsol+U DFPT permittivity and Born charges with their ground state (8 atoms, 98 k-points, spin-polarised): 38 s on 16 vCPUs (AMD EPYC).", "phonopy, phonon spectrum and thermal properties from given force constants (8 atoms): 5 s on 4 vCPUs (AMD EPYC).", "phonopy, phonon density of states from given force constants (8 atoms): 4 s on 4 vCPUs (AMD EPYC).", "Together these used 6.1 vCPU-hours."]}}